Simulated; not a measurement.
{"formula": "CaPdF6", "space_group": "P-31c", "property": "lattice thermal conductivity", "of": {"temperature_K": 300}, "method": {"name": "the phonons' Boltzmann equation with three-phonon, four-phonon and isotope scattering, and wave-like tunnelling between branches, on forces from r²SCAN", "program": "The DFT code, phono3py 4.13 and FourPhonon 1.3, with our own scripts for the force constants", "known_error": "In our test of r²SCAN near 300 K on 7 crystals with such strongly damped phonons, it was typically a factor of 1.4 from the measured value, and mostly too low."}, "notes": ["The crystal is taken as perfectly ordered, and any mixing of its elements on one kind of site, as in a solid solution, would usually lower the conductivity, and greatly if their masses differ widely.", "The conductivity is a mean over directions, for the perfect lattice as it is at 0 K, whether or not that survives to this temperature.", "The force constants were fitted to the forces in 84 randomly displaced supercells, with Born charges found by perturbation theory with r²SCAN.", "The strongest bonds set the cubic forces' share, which says little of a loosely held atom.", "The carriers' medians are weighted by the heat that each mode carries, and that of the free path needn't be the product of the other two. These medians follow whichever modes still carry the heat, so more scattering can raise them.", "Branches are counted from the lowest at each wavevector.", "The phonons' mesh has 405 wavevectors, and a listed mode's share of the heat is that of all its equivalent wavevectors together. The modes nearest Γ also stand for the longer waves that the mesh misses, so their shares, and those of the lowest frequencies, depend on the mesh. The four-phonon rates are sampled at random, so the lifetime and share of a mode that is scattered mostly that way can be far off.", "Tunnelling between branches is in the conductivity, and is left out of the shares of the heat and of the medians.", "Wavevectors q are in the reciprocal axes of the conventional cell.", "The remaining notes are on the crystal's structure and ground state.", "In our tests on compounds of Rh, Ir, Pd, Pt or Au with oxygen or a halogen, the gap in r²SCAN was typically 30 to 50% narrower than HSE06's, which may itself be too wide."], "caution": "Some of these results are doubtful; see the notes after them.", "values": {"conductivity_W_per_m_K": 1.9, "conductivity_by_axis_W_per_m_K": {"a": 1.4, "b": 1.4, "c": 2.7}, "isotopically_pure_conductivity_W_per_m_K": 1.9, "conductivity_in_100_nm_grains_W_per_m_K": 1.7, "conductivity_by_axis_within_one_100_nm_grain_W_per_m_K": {"a": 1.3, "b": 1.3, "c": 2.4}, "frequency_below_which_heat_is_carried_in_100_nm_grains_cm-1": {"50%": 46, "90%": 249}, "percent_of_heat_by_the_lowest_three_branches_in_100_nm_grains": 60, "lattice_thermal_diffusivity_mm2_per_s": 0.77, "isochoric_heat_capacity_MJ_per_m3_K": 2.42, "heat_carriers": {"median_free_path_nm": 9.6, "median_speed_km_per_s": 2.2, "median_lifetime_ps": 4.5, "percent_of_heat_capacity_that_carries_half_the_heat": 1.5}, "frequency_below_which_heat_is_carried_cm-1": {"50%": 42, "90%": 236}, "percent_of_heat_by_frequency_cm-1": {"0 to 50": 59, "50 to 100": 18, "100 to 150": 6, "150 to 200": 3, "200 to 250": 6, "250 to 300": 5, "over 300": 3}, "percent_of_heat_by_branch": {"1": 19, "2": 24, "3": 21, "4": 6, "5": 4, "6": 1, "7 to 48": 24}, "modes_that_carry_the_most_heat": [{"branch": 3, "at": "q = (1/9, 0, 1/5)", "equivalent_wavevectors": 12, "frequency_cm-1": 42, "speed_km_per_s": 3.9, "lifetime_ps": 6.9, "percent_of_heat": 6.0}, {"branch": 2, "at": "q = (1/9, 0, 1/5)", "equivalent_wavevectors": 12, "frequency_cm-1": 23, "speed_km_per_s": 3.1, "lifetime_ps": 10, "percent_of_heat": 5.6}, {"branch": 3, "at": "q = (1/9, 0, 0)", "equivalent_wavevectors": 6, "frequency_cm-1": 24, "speed_km_per_s": 2.8, "lifetime_ps": 16, "percent_of_heat": 4.4}, {"branch": 3, "at": "q = (0, 0, 1/5)", "equivalent_wavevectors": 2, "frequency_cm-1": 26, "speed_km_per_s": 3.8, "lifetime_ps": 22, "percent_of_heat": 3.2}, {"branch": 1, "at": "q = (1/9, 0, 1/5)", "equivalent_wavevectors": 12, "frequency_cm-1": 17, "speed_km_per_s": 1.7, "lifetime_ps": 18, "percent_of_heat": 2.7}, {"branch": 2, "at": "q = (1/9, 0, 0)", "equivalent_wavevectors": 6, "frequency_cm-1": 23, "speed_km_per_s": 2.7, "lifetime_ps": 11, "percent_of_heat": 2.7}, {"branch": 2, "at": "q = (1/9, 0, 2/5)", "equivalent_wavevectors": 12, "frequency_cm-1": 40, "speed_km_per_s": 3.0, "lifetime_ps": 6.3, "percent_of_heat": 2.6}, {"branch": 1, "at": "q = (1/9, 0, 2/5)", "equivalent_wavevectors": 12, "frequency_cm-1": 28, "speed_km_per_s": 2.4, "lifetime_ps": 6.9, "percent_of_heat": 1.7}], "heat_capacity_weighted_anharmonic_linewidth_percent_of_frequency": 4.1, "cubic_forces_at_classical_thermal_displacements_percent_of_harmonic": 17, "four_phonon_percent_of_heat_carrying_phonons_scattering": 22, "tunnelling_percent_of_conductivity": 21}, "structure": {"cell": {"a": 5.138, "c": 9.857}, "sites": [["Ca", "2c", "1/3", "2/3", 0.25], ["Pd", "2b", 0, 0, 0], ["F", "12i", 0.0085, 0.3055, 0.6139]], "relaxed_in": "r²SCAN", "starting_structure": "a calculated one from the Alexandria database"}, "ground_state": {"method": "r²SCAN", "program": "dft", "energy_above_hull_meV_per_atom": 0, "magnetic_order": "none"}, "notes_on_the_results": {"notes": ["The conductivity would be 28% higher without four-phonon scattering, and 1% higher in the relaxation-time approximation.", "Our own correction for the longest sound waves, which phono3py's mesh samples poorly, gives 10% of the conductivity.", "The grains' walls are taken to scatter every phonon. The conductivity in grains includes 0.39 W/(m K) of tunnelling, which was calculated again with the walls' scattering added to the modes' widths. The values by axis within one grain include tunnelling.", "Tunnelling isn't calculated again for the mean values without four-phonon scattering and with one isotope of each element, but is held at 0.39 W/(m K).", "By the fitted force constants, the lowest optical mode at Γ is 79 cm⁻¹, with 83% of its kinetic energy on F and 17% on Ca; and the lowest mode of the waves that double the cell, at M, is 37 cm⁻¹, moving the atoms mostly perpendicular to c, with 43% of its kinetic energy on F, 42% on Pd and 16% on Ca. Under 40 cm⁻¹ the fit can be off by tens of cm⁻¹, and can hide a weak instability. A mode can be low because its atoms are heavy, so these shares needn't show which atom is held most loosely.", "At 300 K its phonons are strongly damped. Heat then also shifts their frequencies, which is left out, and can change the value by a third or more.", "A separate calculation of its harmonic spectrum, by frozen waves, found no imaginary mode at its own wavevectors."]}, "run_times": {"this_property": ["Drawing of randomly displaced supercells: 1 s on 4 vCPUs (AMD EPYC).", "r²SCAN single point, 72 runs: from 8 s (80 atoms, 3 k-points) to 38 s (80 atoms, 6 k-points) on 16 vCPUs, summing to 18 min.", "r²SCAN single point, 16 runs (48 atoms): from 10 s (6 k-points) to 15 s (2×2×2 k-mesh) on 4 vCPUs (AMD EPYC), summing to 3.4 min.", "r²SCAN DFPT permittivity and Born charges with their ground state (16 atoms, 75 k-points, further k-points of its own for the field's response): 18 s on 16 vCPUs (Intel Xeon).", "phono3py and FourPhonon, phonon Boltzmann transport with three-phonon scattering and randomly sampled four-phonon processes, after a fit of force constants to given forces (16 atoms, 405 three-phonon q-points): 4.5 min on 16 vCPUs (Intel Xeon).", "Together these used 6.4 vCPU-hours."]}}